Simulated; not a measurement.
{"formula": "RbTl2USe4", "space_group": "P2/m", "property": "band gap", "method": {"name": "HSE06, without phonons or spin–orbit coupling", "program": "dft", "known_error": "We have no test on such magnets, and in our tests on four magnetic dioxides of actinides HSE06 missed the measured gap by 0.3 eV on average."}, "notes": ["Whether the gap is direct is judged in the zone of the magnetic cell, which is twice as large as the crystal's primitive cell and folds its bands.", "Spin–orbit coupling, which is left out, may narrow this gap.", "In our tests on 202 insulators with thallium, it took 0.15 eV off the gap in the median, and up to 1.0.", "HSE06 with spin–orbit coupling isn't set up here for magnets.", "The remaining notes are on the crystal's structure and ground state.", "A partly filled 5f shell has several states in r²SCAN, and a calculation can end in one that is up to 0.1 eV per atom above the lowest, with another gap and another ranking of the magnetic orders.", "The ground state's moments on uranium are the spins alone, without the orbital moments that spin–orbit coupling brings. The real moments on uranium, and their order, may be quite different, or they may vanish.", "r²SCAN puts the filled 5f levels of uranium too high and the empty ones too low, so the real gap may be much wider than r²SCAN's.", "The ground state's two gaps alone don't show whether spin–orbit coupling has inverted the bands.", "r²SCAN+rVV10 can choose the wrong magnetic order, or give one to a crystal that really has none."], "values": {"band_gap_eV": 1.08, "gap_type": "indirect", "least_direct_gap_eV": 1.18, "band_gap_with_spin_orbit_eV": null}, "structure": {"cell": {"a": 7.83, "b": 4.29, "c": 7.993, "beta": 108.74}, "sites": [["Rb", "1a", 0, 0, 0], ["Tl", "1e", 0.5, 0.5, 0], ["Tl", "1g", 0.5, 0, 0.5], ["U", "1f", 0, 0.5, 0.5], ["Se", "2m", 0.212, 0, 0.7018], ["Se", "2n", 0.2181, 0.5, 0.3031]], "relaxed_in": "r²SCAN+rVV10", "starting_structure": "a calculated one from the Alexandria database"}, "ground_state": {"method": "r²SCAN+rVV10", "program": "dft", "energy_above_hull_meV_per_atom": 66, "band_gap_eV": 0.43, "band_gap_with_spin_orbit_eV": 0.26, "magnetic_order": "antiferromagnetic"}, "run_times": {"this_property": ["HSE06 single point with band energies (16 atoms, 18 k-points, bands at 6 k-points, spin-polarised): 14 min on 16 vCPUs (Intel Xeon).", "PBEsol+U single point, 2 runs (16 atoms, 6 k-points, spin-polarised): 28 to 40 s each on 4 vCPUs (Intel Xeon).", "PBEsol+U search for the lowest filling of the orbitals (16 atoms, 6 k-points, spin-polarised, light settings): 9.7 min on 4 vCPUs (Intel Xeon).", "HSE06 single point with band energies, with its SCF unconverged, 2 runs (16 atoms, 18 k-points, bands at 6 k-points, spin-polarised): 2.4 to 6.4 min each on 32 vCPUs (Intel Xeon).", "Together these used 9.2 vCPU-hours."]}}